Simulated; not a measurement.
{"formula": "CaMg(AsO4)F", "space_group": "C2/c", "property": "point defect", "of": {"defect": "Al on Mg's site"}, "method": {"name": "HSE06 supercell at one k-point, with the atoms held where r²SCAN left them after a search in PBEsol, and corrected for its size", "program": "VASP 6.6.1, with our DFT code for the band gap and the permittivities, and pydefect 0.10.1 for the correction", "known_error": "Twenty donors' levels were 0.13 eV from measured ones on average, but the eight deeper than 0.1 eV were 0.3 off and the worst 1.2."}, "notes": ["Charges from +1 to −1 were calculated, in a supercell of 80 atoms whose images lie 10.0 Å apart. There, at one mean-value k-point, away from Γ, VASP relaxed nine defect structures with PBEsol, and then, with r²SCAN, the best at each charge that the defect held. A relaxation stops, often at its first step in the second functional, once it is predicted to gain under 4 meV more in the first or 8 meV in the second, and that gain is counted. One that runs out of steps may have up to 50 meV left. The size correction (after Kumagai and Oba) uses a static permittivity of 7.9 to 15.1 by axis.", "Only the nearest neighbours are listed, so longer bonds may be left out.", "The remaining notes are on the crystal's structure and ground state.", "The gap in r²SCAN is typically 20 to 30% too narrow, by our tests."], "caution": "Some of these results are doubtful; see the notes after them.", "values": {"host_band_gap_eV": 6.32, "stable_charges": [1, -1], "transition_levels": [{"charges": "+1/-1", "above_valence_band_eV": 5.19, "below_conduction_band_eV": 1.13}]}, "structure": {"cell": {"a": 6.698, "b": 8.944, "c": 7.066, "beta": 113.42}, "sites": [["Ca", "4e", 0, 0.3322, 0.25], ["Mg", "4a", 0, 0, 0], ["As", "4e", 0, 0.6787, 0.25], ["O", "8f", 0.1133, 0.2151, 0.6203], ["O", "8f", 0.179, 0.438, 0.9231], ["F", "4e", 0, 0.0818, 0.25]], "relaxed_in": "r²SCAN", "starting_structure": "a measured one from the Crystallography Open Database"}, "ground_state": {"method": "r²SCAN", "program": "our DFT code", "energy_above_hull_meV_per_atom": 0, "magnetic_order": "none"}, "notes_on_the_results": {"notes": ["VASP then ran HSE06 on three of the defect's structures and on the perfect cell, with the atoms held. Those are the states that were stable in r²SCAN or might become so, and the hybrid hasn't tested any other charge. The valence-band top is the perfect cell's highest level, moved by r²SCAN's step from its k-point to the true top, and the gap of 6.3 eV is HSE06's by our DFT code.", "As the Fermi level rises through the gap, the defect's charge goes from +1 to −1. (+1/−1) lies 5.19 eV above the valence-band top and 1.13 eV below the conduction-band bottom. It takes more than one electron at once (negative U), and there the charge 0 lies 0.36 eV higher.", "Counting from the valence-band top, the study from r²SCAN's energies, in the same gap, has (+1/0) at 4.57 eV; (0/−1) unsettled at 5.63 eV. That study's energy at a charge of 0 isn't plain r²SCAN's, whose self-interaction tends to spread a carrier. The trapped electron's energy is taken from its orbital, as calculated in the same structure without that carrier. Not all of that study's levels are settled.", "At a charge of +1, it has 2 F at 1.79 Å and 4 O at 1.92 to 1.96 Å, where Mg had 2 F at 1.91 Å and 4 O at 2.07 to 2.12 Å. At a charge of −1, it has 4 O at 1.75 to 1.97 Å and 2 F at 1.81 to 1.83 Å, where Mg had 2 F at 1.91 Å and 4 O at 2.07 to 2.12 Å.", "With self-interaction taken out, the study in r²SCAN traps an electron 1.75 eV from the conduction-band bottom, at a charge of 0. Methods can differ by half an eV or more on such a carrier, even on one structure.", "HSE06 often makes so wide a gap too narrow, by a few tenths of an eV or, in the widest, by over 2 eV, so levels may lie further from one edge or both than is given, and one just inside the true gap may be missed."]}, "run_times": {"this_property": ["Our DFT code, r²SCAN single point (16 atoms, 48 k-points): 9 s on 4 vCPUs (AMD EPYC).", "Our DFT code, HSE06 single point (16 atoms, 30 k-points): 32 s on 16 vCPUs (AMD EPYC).", "Our DFT code, r²SCAN single point with band energies (16 atoms, 120 k-points, bands at 4 k-points): 16 s on 4 vCPUs (AMD EPYC).", "Our DFT code, r²SCAN DFPT Γ-point phonons, permittivity and Born charges with their ground state (16 atoms, 48 k-points, further k-points of its own for the field's response): 23 s on 16 vCPUs (AMD EPYC).", "pydefect, finite-size charge corrections, 16 runs: 2 to 3 s each on 4 vCPUs, summing to 37 s.", "Its runs, timed or not, include those on the perfect crystal, and the semilocal search for the defect's structures."]}}